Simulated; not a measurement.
{"series": "Core levels of the products of the adsorption of the hydrides of Ge, As, Se and Br on bare Co(0001)", "what_changes": "the element", "about": "These values are gathered from the members' own records, and the series may have further members that aren't given here. A pair of members is compared in the methods that have both. The methods disagree on it if two put it in opposite orders, each by more than any stated margin, and it's otherwise too close to tell if one is within that margin. Signs are counted likewise. A percentage is null where the mean size is within the margin. Agreement between methods doesn't show that they're right.", "quantities": [{"quantity": "shift of the named atom's line from the free molecule's, in eV", "methods_and_checks": ["Plane-wave PAW DFT in VASP 6.6.1, as the difference of total energies with and without a core hole, corrected on a surface for the hole's periodic images. Each functional takes the same structure, which r²SCAN+rVV10 in our DFT code relaxed, mostly from a learned potential's proposal. Each element's binding energies are tied to one measured line, so the functionals' agreement on their size shows little, and it's their changes between members that test them. The runs have a frozen core, and on our test molecules r²SCAN's 2p shifts of Al, Si, P and S were on average 6 to 7% larger than all-electron PySCF's, by up to 0.6 eV, and some metals' were off by as large a share or more. A small shift whose initial- and final-state parts nearly cancel can be off by a larger one. A member with unlike atoms of an element gives the sort that its note names. Unless the quantity names an element, that atom can be of another element from one member to the next, as the one that binds comes first. Outside metals each face has its own zero, its vacuum level, so a change of binding energy between faces includes that of their potentials, and spectra wouldn't show it as it stands. Members can differ in their site and coverage, and their own records have the known errors."], "members": [{"member": "GeH4", "note": "3d5/2 of Ge in GeH, bonded to H, and to 3 Co of the surface; counted from free GeH4's Ge bonded to 4 H; its sort is unchecked against measurements", "r²SCAN": -2.95, "RPBE": -3.04, "PBEsol": -2.72}, {"member": "AsH3", "note": "3d5/2 of As, bonded to 3 Co of the surface; counted from free AsH3's As bonded to 3 H; its sort is unchecked against measurements", "r²SCAN": -3.95, "RPBE": -3.89, "PBEsol": -3.47}, {"member": "H2Se", "note": "3d5/2 of Se, bonded to 3 Co of the surface; counted from free H2Se's Se bonded to 2 H; its sort is unchecked against measurements", "r²SCAN": -4.03, "RPBE": -4.06, "PBEsol": -3.69}, {"member": "HBr", "note": "3d5/2 of Br, bonded to 3 Co of the surface; counted from free HBr's Br bonded to H", "r²SCAN": -3.32, "RPBE": -3.46, "PBEsol": -3.17}], "agreement": {"margin": 0.1, "all methods": {"on_each_member's_sign": {"agree": 4, "disagree": 0}, "on_each_pair's_order": {"agree": 5, "disagree": 0, "too_close_to_tell": 1}}, "RPBE against r²SCAN": {"on_each_member's_sign": {"agree": 4, "disagree": 0}, "on_each_pair's_order": {"agree": 5, "disagree": 0, "too_close_to_tell": 1}, "mean_difference": -0.05, "mean_absolute_difference_as_percent_of_the_mean_size": 2.2, "mean_absolute_difference_in_changes_between_members_as_percent_of_their_mean_size": 17.1}, "PBEsol against r²SCAN": {"on_each_member's_sign": {"agree": 4, "disagree": 0}, "on_each_pair's_order": {"agree": 5, "disagree": 0, "too_close_to_tell": 1}, "mean_difference": 0.3, "mean_absolute_difference_as_percent_of_the_mean_size": 8.4, "mean_absolute_difference_in_changes_between_members_as_percent_of_their_mean_size": 28.4}}}, {"quantity": "shift from the substrate's own line, of a surface atom that the species has changed, in eV", "methods_and_checks": ["Plane-wave PAW DFT in VASP 6.6.1, as the difference of total energies with and without a core hole, corrected on a surface for the hole's periodic images. Each functional takes the same structure, which r²SCAN+rVV10 in our DFT code relaxed, mostly from a learned potential's proposal. Each element's binding energies are tied to one measured line, so the functionals' agreement on their size shows little, and it's their changes between members that test them. The runs have a frozen core, and on our test molecules r²SCAN's 2p shifts of Al, Si, P and S were on average 6 to 7% larger than all-electron PySCF's, by up to 0.6 eV, and some metals' were off by as large a share or more. A small shift whose initial- and final-state parts nearly cancel can be off by a larger one. A member with unlike atoms of an element gives the sort that its note names. Unless the quantity names an element, that atom can be of another element from one member to the next, as the one that binds comes first. Outside metals each face has its own zero, its vacuum level, so a change of binding energy between faces includes that of their potentials, and spectra wouldn't show it as it stands. Members can differ in their site and coverage, and their own records have the known errors."], "members": [{"member": "GeH4", "note": "2p3/2 of surface Co bonded to H and 9 Co, and to Ge of the species; its own record has a doubt; its sort is unchecked against measurements", "r²SCAN": -0.04, "RPBE": -0.1, "PBEsol": -0.12}, {"member": "AsH3", "note": "2p3/2 of surface Co bonded to 9 Co, and to As of the species; its own record has a doubt; its sort is unchecked against measurements", "r²SCAN": -0.05, "RPBE": -0.07, "PBEsol": -0.09}, {"member": "H2Se", "note": "2p3/2 of surface Co bonded to 9 Co, and to Se of the species; its own record has a doubt; its sort is unchecked against measurements", "r²SCAN": -0.13, "RPBE": -0.12, "PBEsol": -0.14}, {"member": "HBr", "note": "2p3/2 of surface Co bonded to 9 Co, and to Br of the species; its own record has a doubt", "r²SCAN": -0.15, "RPBE": -0.2, "PBEsol": -0.21}], "agreement": {"margin": 0.1, "all methods": {"on_each_member's_sign": {"agree": 2, "disagree": 0, "too_close_to_tell": 2}, "on_each_pair's_order": {"agree": 0, "disagree": 0, "too_close_to_tell": 6}}, "RPBE against r²SCAN": {"on_each_member's_sign": {"agree": 2, "disagree": 0, "too_close_to_tell": 2}, "on_each_pair's_order": {"agree": 0, "disagree": 0, "too_close_to_tell": 6}, "mean_difference": -0.03, "mean_absolute_difference_as_percent_of_the_mean_size": null, "mean_absolute_difference_in_changes_between_members_as_percent_of_their_mean_size": null}, "PBEsol against r²SCAN": {"on_each_member's_sign": {"agree": 2, "disagree": 0, "too_close_to_tell": 2}, "on_each_pair's_order": {"agree": 0, "disagree": 0, "too_close_to_tell": 6}, "mean_difference": -0.0475, "mean_absolute_difference_as_percent_of_the_mean_size": null, "mean_absolute_difference_in_changes_between_members_as_percent_of_their_mean_size": null}}}]}